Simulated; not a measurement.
{"formula": "BaP2S6", "space_group": "C2/c", "property": "effective masses", "method": {"name": "r²SCAN+rVV10 without spin–orbit coupling or phonons, as the bare bands' conductivity masses, averaged over each edge's carriers at 300 K", "program": "The DFT code and BoltzTraP2 26.3.1", "known_error": "In our tests against HSE06 with spin–orbit coupling, r²SCAN's mean masses were 8% off for the electrons of 12 semiconductors and 13% off for the holes of nine, which were mostly too light."}, "notes": ["A carrier's mass is the harmonic mean over directions.", "The distance to the next band is the least at one k-point, among the states within 0.1 eV of the edge.", "Coordinates of k are in the reciprocal axes of the conventional cell.", "The remaining notes are on the crystal's structure and ground state.", "The gap in r²SCAN+rVV10 is typically 20 to 30% too narrow, by our tests."], "values": {"electron_mass_mₑ": 1.3, "electron_masses_by_direction_mₑ": {"at 8° from the normal to the bc plane": 0.83, "at 8° from c": 1.0, "along b": 9.3}, "electron_density_of_states_mass_mₑ": 2.9, "effective_density_of_conduction_states_at_300_K_per_cm3": 1.2e+20, "conduction_bottom_at": "near k = (0.52, 0, 0.41)", "distance_to_the_next_conduction_band_eV": 0.02, "hole_mass_mₑ": 1.9, "hole_masses_by_direction_mₑ": {"at 6° from a": 0.85, "at 6° from the normal to the ab plane": 2.8, "along b": 16}, "hole_density_of_states_mass_mₑ": 2.4, "effective_density_of_valence_states_at_300_K_per_cm3": 9.3e+19, "valence_top_at": "Γ", "distance_to_the_next_valence_band_eV": 0.15}, "structure": {"cell": {"a": 12.05, "b": 13.77, "c": 5.678, "beta": 99.83}, "sites": [["Ba", "4e", 0, 0.1369, 0.25], ["P", "8f", 0.2044, 0.4257, 0.1773], ["S", "8f", 0.1262, 0.0804, 0.7825], ["S", "8f", 0.1239, 0.3123, 0.0284], ["S", "8f", 0.1455, 0.4405, 0.506]], "relaxed_in": "r²SCAN+rVV10", "starting_structure": "a calculated one from the Alexandria database"}, "ground_state": {"method": "r²SCAN+rVV10", "program": "dft", "energy_above_hull_meV_per_atom": 82, "magnetic_order": "none"}, "run_times": {"this_property": ["r²SCAN+rVV10 single point with band energies, 6 runs (18 atoms, 24 k-points): from 9 s (bands at 41 k-points) to 29 s (bands at 320 k-points) on 16 vCPUs (AMD EPYC), summing to 1.9 min.", "r²SCAN+rVV10 single point with band energies (18 atoms, 24 k-points, bands at 1 k-point): 13 s on 4 vCPUs (AMD EPYC).", "BoltzTraP2, band interpolation and Boltzmann transport (18 atoms, 8 bands, 595 irreducible k-points): 31 s on 4 vCPUs (AMD EPYC).", "Together these used 33 vCPU-minutes."]}}